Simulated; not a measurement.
{"formula": "SrInN", "space_group": "P4/nmm", "property": "relaxed structure and formation energy", "method": {"name": "r²SCAN", "program": "dft", "known_error": "On compounds other than oxides and halides in our tests, it missed measured formation enthalpies by 0.06 eV per atom and volumes by 1.6% on average. Its competing phases and elements may have used any of our builds. Put on one zero, their energies agreed within 0.13 meV per atom in nine of ten, but about one magnetic run in fifty ended in another state."}, "notes": ["A learned potential took the relaxation's first steps, and DFT finished it. No distortion of lower symmetry was looked for, except any that an order of spins or orbitals brings, so the crystal may be unstable against one.", "The hull is built from a list of measured and predicted phases of these elements, in the same method. Most of those were relaxed by a learned potential and then loosely by DFT, which in a few left the potential's cell as it was.", "The states at the Fermi level are averaged over about 0.1 eV.", "The formation energy is relative to fcc Sr (ferromagnetic in r²SCAN, unlike the real metal; the moments lower that metal by about 8 meV per Sr atom), tetragonal In and N₂ molecules.", "Our list of phases has no other structure of this formula, so none was compared."], "structure": {"origin_choice": 2, "cell": {"a": 3.882, "c": 8.301}, "sites": [["Sr", "2c", 0.25, 0.25, 0.1431], ["In", "2c", 0.25, 0.25, 0.5863], ["N", "2c", 0.25, 0.25, 0.8357]], "relaxed_in": "r²SCAN", "before_relaxation": {"source": "a calculated one from the Alexandria database", "space_group": "P4/nmm", "origin_choice": 2, "cell": {"a": 3.913, "c": 8.368}, "sites": [["Sr", "2c", 0.25, 0.25, 0.1433], ["In", "2c", 0.25, 0.25, 0.5882], ["N", "2c", 0.25, 0.25, 0.8381]]}}, "values": {"formation_energy_eV_per_atom": -0.606, "energy_above_hull_meV_per_atom": 32, "cohesive_energy_eV_per_atom": 3.6, "band_gap_eV": 0.0, "states_at_fermi_level_per_eV_per_atom": 0.16, "unenhanced_sommerfeld_coefficient_mJ_per_K2_per_mol_of_atoms": 0.37, "density_g_per_cm3": 5.75, "volume_Å3_per_atom": 20.85, "magnetic_order": "none", "dimensions_of_bonding": 3, "is_polar": false, "nearest_neighbours_Å": {"In–N": 2.07, "Sr–N": 2.55}, "neighbours": {"Sr": "5 N (1 at 2.55 and 4 at 2.75 Å) and 4 In at 3.55 Å [SrN₅ square pyramid]", "In": "1 N at 2.07 Å, 4 In at 3.10 Å and 4 Sr at 3.55 Å", "N": "1 In at 2.07 Å and 5 Sr (1 at 2.55 and 4 at 2.75 Å) [NInSr₅ octahedron, angles 86 to 94°]"}, "shortest_distances_of_other_pairs_Å": {"Sr–Sr": 3.63}, "lowest_mixture_of_other_formulas": [{"formula": "SrIn2", "space_group": "P6_3/mmc", "share_of_atoms": 0.5, "formation_energy_eV_per_atom": -0.621, "structure_is_from": "the Materials Project"}, {"formula": "SrN2", "space_group": "I4/mmm", "share_of_atoms": 0.5, "formation_energy_eV_per_atom": -0.654, "structure_is_from": "the Materials Project"}], "energy_above_that_mixture_meV_per_atom": 32}, "notes_on_the_results": {"notes": ["Through its 5 N, Sr shares edges with 8 Sr, and corners with 4 Sr (Sr–N–Sr 173°). That count leaves out In.", "No moments survive from a start with parallel spins."]}, "run_times": {"relaxation_and_ground_state": ["The learned potential PET-MAD, first guess at the structure, which DFT may not use (6 atoms): 13 s on 4 vCPUs (AMD EPYC).", "r²SCAN single point, 4 runs (6 atoms): from 9 s (294 k-points, light settings) to 14 s (648 k-points) on 4 vCPUs (Intel Xeon), summing to 46 s.", "r²SCAN relaxation (6 atoms, 294 k-points, 5 steps): 9 s on 4 vCPUs (AMD EPYC).", "r²SCAN single point with band energies (6 atoms, 384 k-points, bands at 178 k-points): 19 s on 4 vCPUs (Intel Xeon).", "Together these used 5.8 vCPU-minutes."]}}